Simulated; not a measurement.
{"formula": "NiRhPt2", "space_group": "P4/mmm", "property": "magnetocrystalline anisotropy and orbital moments", "method": {"name": "r²SCAN with spin–orbit coupling, in the projected form, by second variation, summed by tetrahedra", "program": "dft", "known_error": "On 20 ferromagnetic metals in our tests, given their measured structures and orders, it had the measured easy direction for 16 and the anisotropy constant within a factor of two for 10, but another order can reverse its sign. r²SCAN has no unique form for spins that can tilt. On 60 random magnets with small cells, in the DFT code but with smearing, older PAW data and coarser k-meshes, the spin–orbit part in its multicollinear form, which we trust less, differed from the projected form's by a median of 21%, and had the other sign for 6. In the projected form, second variation came within 10% of self-consistent runs for 56 of the 58 of those that had both."}, "notes": ["The anisotropy field is 2K/M, the magnetic hardness is √(K/μ₀M²), and the bound on the energy product is for a coercivity as large as that field.", "With so heavy an element, second variation can be a third off a self-consistent result.", "The anisotropy is for 0 K, and includes the dipolar energy. We haven't tested the orbital moments against measurements.", "The remaining notes are on the crystal's structure and ground state.", "r²SCAN can give a metal moments that are too large, or that the real one lacks, and can choose the wrong order."], "caution": "The crystal's structure or ground state is in some doubt; see the notes after the results.", "values": {"anisotropy_constant_MJ_per_m3": 3.02, "anisotropy_energy_meV_per_magnetic_atom": 1.0, "easy_axis": "c", "direction_is_clear_of_the_k_point_error": true, "anisotropy_field_T": 20, "magnetic_hardness_parameter": 5.21, "bound_on_the_energy_product_kJ_per_m3": 28, "spin_magnetisation_T": 0.37, "orbital_moments_μB": {"spins along c": {"Ni": 0.018, "Rh": 0.06, "Pt": 0.059}, "spins along a": {"Ni": 0.009, "Rh": 0.048, "Pt": 0.06}}}, "structure": {"cell": {"a": 3.817, "c": 3.812}, "sites": [["Ni", "1a", 0, 0, 0], ["Rh", "1c", 0.5, 0.5, 0], ["Pt", "2e", 0, 0.5, 0.5]], "relaxed_in": "r²SCAN", "starting_structure": "a calculated one from the Alexandria database"}, "ground_state": {"method": "r²SCAN", "program": "dft", "energy_above_hull_meV_per_atom": 29, "magnetic_order": "ferromagnetic"}, "notes_on_the_results": {"notes": ["Spin–orbit coupling is added to the collinear state by second variation. In r²SCAN the spin moments within atomic spheres are Ni 1.03, Rh 0.44, Pt 0.21 μB. The magnetic atoms are taken to be those of Ni.", "The easy axis is c. Spins at right angles to it, along a, cost 1.05 meV per magnetic atom more, so K = 3.02 MJ/m³, to within about 0.35 from the k-points and how they are summed.", "In meV per magnetic atom, the energy along a less that along c is made of +1.04 from spin–orbit coupling in second variation with smearing, +0.01 from removing the smearing and +0.00 from the dipolar fields between the atoms (without a sample's shape). Half the change in each element's spin–orbit energy is Ni +0.09, Rh −0.52, Pt +1.71. That splits what two elements cause together equally between them, and would add up to the first part if second order were exact.", "Orbital moments are means over a site's atoms, projected on orthogonalised (Löwdin) atomic orbitals, in second variation, and positive where parallel to the atom's spin.", "The dipolar part is summed over the spin density of the run without spin–orbit coupling. It leaves out each atom's field on itself, taking an atom to be all the points that lie nearest to it.", "In its projected form, r²SCAN sees the spin density only along the direction that is being tested, so a tilt of the spins away from that direction has no exchange field.", "By the DFT code's own check, the state without spin–orbit coupling may be unstable. No lower one was sought, and it could have another anisotropy.", "The finest k-mesh has 18,522 points. The directions' energies are summed on it by tetrahedra, which have no smearing but converge more slowly with the k-mesh. The density, the spin and orbital moments and the elements' shares have a Gaussian smearing of 0.1 eV. The PAW data and the cutoff, of 627 eV, are the defaults of the DFT code.", "The remaining notes are on the crystal's structure and ground state.", "Another structure of this formula, one built by analogy with a form of CoNiPt₂, in space group P4/mmm too but with its atoms arranged differently, lies 10 meV per atom below the crystal."]}, "run_times": {"this_property": ["r²SCAN single point (4 atoms, 686 k-points, spin-polarised): 12 s on 4 vCPUs (Intel Xeon).", "NumPy and SciPy, dipolar sum over the spin density: 1 s on 4 vCPUs (Intel Xeon).", "r²SCAN single point with force-theorem magnetic anisotropy, continued from the converged state, 2 runs (4 atoms, 686 k-points, spin-polarised): 89 s (5,488-point k-mesh for the non-self-consistent bands) and 3.4 min (18,522-point k-mesh for the non-self-consistent bands) on 4 vCPUs (Intel Xeon).", "Together these used 20 vCPU-minutes."]}}